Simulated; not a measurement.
{"material": "Ni₃Al on Si(001)", "family": "metallic compounds on silicon and germanium", "design": {"semiconductor": "Si", "face": "(001)", "contact": "Ni3Al"}, "name": "Ni₃Al on Si(001)", "semiconductor": "Si", "semiconductor_face": "(001)", "contact": "Ni3Al", "contact_structure": "Cu₃Au type", "contact_space_group": "Pm-3m", "spin": "collinear, started from parallel moments", "terminating_element": null, "segregated_element": null, "method": "Periodic cells of alternating semiconductor and contact, each with two interfaces and its own orientation of the contact, which takes the strain. The learned potential PET-MAD chose each cell's endings and arrangement. Our DFT code then relaxed all but the semiconductor's middle in r²SCAN (PAW, 480 eV). A barrier joins r²SCAN's Fermi level to the bulk's HSE06 band edges through the electrostatic potential in that middle, with spin–orbit coupling in the valence edge. It and the interface energy are means of the cell's two interfaces. The interface energy is against the bulk semiconductor and the strained contact, whose strain energy is r²SCAN's, at the chemical potentials given, which are in the middle of any range that is left free, and against the pure element for any added atoms. What any stress in that crystal adds to their difference is taken out. The comparison with measurements doesn't test that strain energy. The interface energy with no reservoir has each cell at the potentials that favour it least, of those that the two crystals allow. A relaxation has settled once its forces are under 0.12 eV/Å and the next step promises under 0.03 eV, or once they are under 0.35 eV/Å and two steps have gained under 0.03 eV.", "check_against_measurements": {"summary": "This method failed its comparison with measurements on such contacts. Against published barriers of 12 compound contacts on Si and Ge, half of them sputtered nitrides and most with one reading, it was 0.30 eV off (root mean square). The difference between two contacts was 0.36 eV off, which is worse than the 0.26 eV of predicting none, and had the right sign in only 7 of 18 pairs that differ by 0.2 eV or more. Three of the nitrides, including the worst miss, had an amorphous layer at the interface, which the calculation lacks, but it fails without them too. SiGe and interface energies are unchecked. So these values are this method's, and aren't known to be a real contact's.", "properties": {}}, "notes": ["every interface is clean and at 0 K; the search lets the outer 3 to 4 Å of each crystal mix, which for a reactive metal can take up most or all of the contact, as that may be only 11 Å thick", "the search is short and can miss the lowest arrangement, and the barriers have no image lowering or band bending", "the k-mesh is shifted to leave out the zone's centre, so states at a band's very edge aren't sampled; a negative barrier means that the Fermi level lies in the band, and its size is rough", "VASP supplied the band edges' small steps from the k-mesh to the true extrema, and the spin–orbit shift"], "caution": "Some of these results are doubtful; see the notes after them.", "electron_barrier_eV": 0.48, "hole_barrier_eV": 0.64, "hse06_band_gap_eV": 1.12, "interface_energy_J_per_m2": 0.29, "interface_energy_with_no_reservoir_J_per_m2": 0.62, "values_are": "means over the cells", "cells_without_a_result": 0, "barrier_standard_error_eV": 0.1, "barrier_standard_error_is": "from the 0.14 eV by which such a contact's cells usually scatter", "chemical_potentials_against_the_elements_eV": {"Si": 0.0, "Ni": -0.28, "Al": -0.85}, "cells": [{"contact_face": "(100)", "contact_strains_percent": [-2.4, -2.4], "area_angstrom2": 59.2, "formula": "Al20Ni69Si73", "electron_barrier_eV": 0.46, "hole_barrier_eV": 0.66, "interface_energy_J_per_m2": 0.17, "depth_of_the_deepest_atom_whose_bonding_differs_from_the_bulks_angstrom": 4.0, "k_mesh": [4, 4, 1], "largest_force_eV_per_angstrom": 0.074, "relaxation_settled": true, "thickest_mixed_layer_angstrom": 2.6, "contact_atoms": 89, "contact_atoms_over_3.6_angstrom_from_the_semiconductors": 51, "structure_from_the_learned_potential": {"lattice_angstrom": [[7.693, 0.0, 0.0], [0.0, 7.693, 0.0], [-1.691, -3.67, 39.23]], "species": ["Al", "Al", "Al", "Al", "Ni", "Ni", "Al", "Ni", "Ni", "Ni", "Ni", "Si", "Si", "Ni", "Si", "Ni", "Ni", "Ni", "Ni", "Ni", "Si", "Si", "Si", "Ni", "Si", "Si", "Ni", "Ni", "Si", "Si", "Si", "Si", "Si", "Si", "Si", "Si", "Si", "Si", "Si", "Si", "Si", "Si", "Si", "Si", "Si", "Si", "Si", "Si", "Si", "Si", "Si", "Si", "Si", "Si", "Si", "Si", "Si", "Si", "Si", "Si", "Si", "Si", "Si", "Si", "Si", "Si", "Si", "Si", "Si", "Si", "Si", "Si", "Si", "Si", "Si", "Si", "Si", "Si", "Si", "Si", "Si", "Si", "Si", "Si", "Ni", "Si", "Si", "Ni", "Si", "Si", "Si", "Ni", "Ni", "Ni", "Si", "Ni", "Ni", "Ni", "Si", "Si", "Ni", "Si", "Al", "Ni", "Ni", "Al", "Ni", "Ni", "Ni", "Al", "Al", "Al", "Ni", "Ni", "Ni", "Ni", "Ni", "Ni", "Ni", "Ni", "Ni", "Ni", "Ni", "Ni", "Ni", "Ni", "Ni", "Al", "Al", "Al", "Al", "Al", "Ni", "Ni", "Ni", "Ni", "Ni", "Ni", "Ni", "Ni", "Ni", "Ni", "Ni", "Ni", "Ni", "Ni", "Ni", "Al", "Al", "Al", "Al", "Al", "Ni", "Ni", "Ni", "Ni", "Ni", "Ni", "Ni", "Ni", "Ni", "Ni"], "cartesian_positions_angstrom": [[2.111, 3.75, -14.153], [3.626, 0.632, -14.09], [5.218, 5.164, -14.012], [0.542, 6.936, -14.006], [2.867, 6.054, -13.945], [7.574, 4.567, -13.923], [6.711, 2.225, -13.902], [4.341, 2.892, -13.908], [5.895, 7.559, -13.889], [1.381, 1.478, -13.863], [3.545, 4.481, -12.184], [1.408, 5.31, -12.166], [4.605, 6.772, -12.133], [5.927, 3.715, -12.109], [2.758, 2.228, -12.107], [6.848, 6.066, -12.064], [7.393, 0.762, -12.035], [0.654, 3.094, -12.028], [2.296, 7.511, -11.999], [4.859, 1.394, -11.938], [0.463, 7.056, -10.44], [7.332, 4.495, -10.436], [4.436, 3.588, -10.334], [3.75, 5.932, -10.193], [0.037, 1.938, -10.144], [3.541, 0.54, -10.17], [2.051, 3.917, -10.047], [5.816, 7.635, -10.018], [5.683, 5.551, -8.973], [5.708, 2.068, -8.934], [1.911, 5.974, -8.888], [1.999, 1.815, -8.839], [5.778, 7.664, -7.612], [1.94, 3.881, -7.587], [5.771, 3.843, -7.361], [1.913, 0.016, -7.325], [3.809, 3.857, -6.123], [3.904, -0.01, -6.132], [0.051, 3.841, -6.135], [-0.062, 0.006, -6.121], [3.846, 5.77, -4.76], [3.846, 1.923, -4.76], [0.0, 5.77, -4.76], [0.0, 1.923, -4.76], [5.77, 1.923, -3.4], [5.77, 5.77, -3.4], [1.923, 1.923, -3.4], [1.923, 5.77, -3.4], [5.77, 3.846, -2.04], [5.77, 7.693, -2.04], [1.923, 3.846, -2.04], [1.923, 7.693, -2.04], [0.0, 0.0, -0.68], [0.0, 3.846, -0.68], [3.846, 0.0, -0.68], [3.846, 3.846, -0.68], [0.0, 1.923, 0.68], [0.0, 5.77, 0.68], [3.846, 1.923, 0.68], [3.846, 5.77, 0.68], [1.923, 5.77, 2.04], [1.923, 1.923, 2.04], [5.77, 5.77, 2.04], [5.77, 1.923, 2.04], [1.923, 7.693, 3.4], [1.923, 3.846, 3.4], [5.77, 7.693, 3.4], [5.77, 3.846, 3.4], [3.846, 3.846, 4.76], [3.846, 0.0, 4.76], [0.0, 3.846, 4.76], [0.0, 0.0, 4.76], [3.83, 5.775, 6.11], [3.884, 1.916, 6.113], [7.749, 5.776, 6.148], [7.621, 1.916, 6.124], [1.915, 1.896, 7.364], [5.766, 5.764, 7.391], [1.982, 5.781, 7.57], [5.735, 1.911, 7.585], [5.688, 3.935, 8.82], [5.696, 7.58, 8.849], [1.922, 3.689, 8.894], [1.943, 0.188, 8.993], [2.016, 5.799, 9.979], [7.608, 4.125, 10.138], [7.563, 7.322, 10.243], [2.987, 1.878, 10.325], [3.831, 4.124, 10.285], [3.92, 7.305, 10.41], [0.677, 1.91, 10.462], [0.106, 5.671, 11.732], [5.796, 7.001, 12.012], [3.696, 5.616, 12.047], [5.754, 1.69, 12.231], [4.044, 3.082, 12.248], [7.57, 3.217, 12.302], [0.073, 0.681, 12.33], [1.851, 6.885, 12.394], [2.017, 1.982, 12.418], [3.789, 0.53, 12.487], [5.776, 4.682, 12.513], [1.937, 4.62, 14.173], [7.253, 5.349, 14.229], [5.862, 0.841, 14.321], [5.011, 6.365, 14.36], [1.087, 2.329, 14.397], [4.32, 4.116, 14.395], [2.738, 6.937, 14.435], [3.525, 1.722, 14.527], [6.524, 3.116, 14.55], [0.413, 7.666, 14.57], [1.197, 6.148, 16.174], [5.802, 4.723, 16.234], [2.689, 3.21, 16.166], [7.316, 1.584, 16.246], [4.284, 0.091, 16.209], [1.961, 0.84, 16.207], [6.559, 6.96, 16.208], [3.502, 5.473, 16.222], [0.411, 3.921, 16.191], [5.019, 2.406, 16.23], [2.719, 6.997, 18.012], [7.346, 5.455, 18.025], [4.252, 3.923, 18.017], [1.18, 2.384, 18.009], [5.796, 0.837, 18.027], [0.42, 0.055, 18.014], [5.022, 6.229, 18.04], [1.953, 4.688, 18.041], [6.57, 3.158, 18.027], [3.48, 1.621, 18.019], [1.183, 6.229, 19.836], [5.795, 4.687, 19.827], [2.722, 3.147, 19.83], [7.338, 1.61, 19.826], [4.254, 0.074, 19.828], [1.949, 0.842, 19.826], [6.569, 6.998, 19.829], [3.488, 5.457, 19.832], [0.413, 3.918, 19.833], [5.028, 2.38, 19.823], [2.727, 6.992, 21.645], [7.326, 5.456, 21.639], [4.262, 3.918, 21.65], [1.185, 2.382, 21.637], [5.794, 0.841, 21.645], [0.409, 0.075, 21.637], [5.026, 6.225, 21.628], [1.956, 4.682, 21.635], [6.557, 3.155, 21.63], [3.5, 1.606, 21.633], [1.178, 6.212, 23.411], [5.782, 4.715, 23.474], [2.728, 3.128, 23.439], [7.334, 1.638, 23.419], [4.273, 0.046, 23.469], [1.972, 0.839, 23.433], [6.552, 6.992, 23.453], [3.498, 5.453, 23.467], [0.396, 3.924, 23.443], [5.031, 2.383, 23.466]]}, "structure_relaxed_in_r2scan": {"lattice_angstrom": [[7.693, 0.0, 0.0], [0.0, 7.693, 0.0], [-1.677, -3.678, 39.269]], "species": ["Al", "Al", "Al", "Al", "Ni", "Ni", "Al", "Ni", "Ni", "Ni", "Ni", "Si", "Si", "Ni", "Si", "Ni", "Ni", "Ni", "Ni", "Ni", "Si", "Si", "Si", "Ni", "Si", "Si", "Ni", "Ni", "Si", "Si", "Si", "Si", "Si", "Si", "Si", "Si", "Si", "Si", "Si", "Si", "Si", "Si", "Si", "Si", "Si", "Si", "Si", "Si", "Si", "Si", "Si", "Si", "Si", "Si", "Si", "Si", "Si", "Si", "Si", "Si", "Si", "Si", "Si", "Si", "Si", "Si", "Si", "Si", "Si", "Si", "Si", "Si", "Si", "Si", "Si", "Si", "Si", "Si", "Si", "Si", "Si", "Si", "Si", "Si", "Ni", "Si", "Si", "Ni", "Si", "Si", "Si", "Ni", "Ni", "Ni", "Si", "Ni", "Ni", "Ni", "Si", "Si", "Ni", "Si", "Al", "Ni", "Ni", "Al", "Ni", "Ni", "Ni", "Al", "Al", "Al", "Ni", "Ni", "Ni", "Ni", "Ni", "Ni", "Ni", "Ni", "Ni", "Ni", "Ni", "Ni", "Ni", "Ni", "Ni", "Al", "Al", "Al", "Al", "Al", "Ni", "Ni", "Ni", "Ni", "Ni", "Ni", "Ni", "Ni", "Ni", "Ni", "Ni", "Ni", "Ni", "Ni", "Ni", "Al", "Al", "Al", "Al", "Al", "Ni", "Ni", "Ni", "Ni", "Ni", "Ni", "Ni", "Ni", "Ni", "Ni"], "cartesian_positions_angstrom": [[2.095, 3.754, -14.157], [3.611, 0.64, -14.11], [5.193, 5.178, -14.046], [0.52, 6.944, -14.022], [2.836, 6.063, -13.978], [7.549, 4.581, -13.95], [6.702, 2.229, -13.915], [4.336, 2.902, -13.939], [5.874, 7.566, -13.917], [1.373, 1.481, -13.891], [3.517, 4.509, -12.211], [1.374, 5.306, -12.191], [4.579, 6.775, -12.162], [5.901, 3.748, -12.145], [2.756, 2.235, -12.129], [6.819, 6.095, -12.068], [7.396, 0.781, -12.049], [0.644, 3.104, -12.057], [2.279, 7.515, -12.01], [4.854, 1.384, -11.977], [0.49, 7.058, -10.465], [7.319, 4.505, -10.46], [4.404, 3.534, -10.401], [3.78, 5.908, -10.214], [0.049, 1.953, -10.16], [3.549, 0.528, -10.206], [2.018, 3.876, -10.029], [5.827, 7.642, -10.038], [5.675, 5.565, -8.953], [5.726, 2.079, -8.933], [1.952, 5.97, -8.889], [2.015, 1.786, -8.835], [5.796, 7.652, -7.604], [1.941, 3.891, -7.586], [5.767, 3.851, -7.346], [1.917, 0.005, -7.312], [3.797, 3.856, -6.116], [3.916, -0.006, -6.131], [0.058, 3.84, -6.132], [-0.06, 0.001, -6.111], [3.846, 5.77, -4.76], [3.846, 1.923, -4.76], [0.0, 5.77, -4.76], [0.0, 1.923, -4.76], [5.77, 1.923, -3.4], [5.77, 5.77, -3.4], [1.923, 1.923, -3.4], [1.923, 5.77, -3.4], [5.77, 3.846, -2.04], [5.77, 7.693, -2.04], [1.923, 3.846, -2.04], [1.923, 7.693, -2.04], [0.0, 0.0, -0.68], [0.0, 3.846, -0.68], [3.846, 0.0, -0.68], [3.846, 3.846, -0.68], [0.0, 1.923, 0.68], [0.0, 5.77, 0.68], [3.846, 1.923, 0.68], [3.846, 5.77, 0.68], [1.923, 5.77, 2.04], [1.923, 1.923, 2.04], [5.77, 5.77, 2.04], [5.77, 1.923, 2.04], [1.923, 7.693, 3.4], [1.923, 3.846, 3.4], [5.77, 7.693, 3.4], [5.77, 3.846, 3.4], [3.846, 3.846, 4.76], [3.846, 0.0, 4.76], [0.0, 3.846, 4.76], [0.0, 0.0, 4.76], [3.852, 5.778, 6.103], [3.88, 1.918, 6.117], [7.766, 5.778, 6.138], [7.614, 1.919, 6.122], [1.903, 1.882, 7.366], [5.791, 5.762, 7.382], [2.005, 5.771, 7.539], [5.733, 1.923, 7.59], [5.722, 3.952, 8.845], [5.712, 7.573, 8.838], [1.969, 3.72, 8.819], [1.968, 0.193, 8.999], [1.983, 5.822, 9.959], [7.682, 4.131, 10.141], [7.554, 7.321, 10.268], [3.01, 1.841, 10.333], [3.817, 4.126, 10.265], [3.958, 7.272, 10.421], [0.695, 1.909, 10.501], [0.141, 5.672, 11.761], [5.808, 6.95, 12.073], [3.663, 5.596, 12.052], [5.773, 1.69, 12.24], [4.087, 3.085, 12.225], [7.574, 3.241, 12.337], [0.073, 0.669, 12.342], [1.873, 6.933, 12.4], [2.043, 2.007, 12.424], [3.822, 0.511, 12.511], [5.765, 4.68, 12.534], [1.906, 4.605, 14.173], [7.234, 5.333, 14.244], [5.868, 0.837, 14.326], [5.011, 6.37, 14.382], [1.054, 2.323, 14.39], [4.286, 4.138, 14.387], [2.738, 6.913, 14.433], [3.514, 1.731, 14.53], [6.478, 3.108, 14.553], [0.413, 7.646, 14.578], [1.19, 6.135, 16.183], [5.782, 4.718, 16.25], [2.671, 3.212, 16.176], [7.302, 1.582, 16.255], [4.276, 0.084, 16.222], [1.95, 0.836, 16.208], [6.553, 6.953, 16.218], [3.495, 5.471, 16.25], [0.386, 3.911, 16.2], [4.998, 2.403, 16.24], [2.712, 6.995, 18.031], [7.338, 5.451, 18.041], [4.239, 3.915, 18.038], [1.169, 2.38, 18.024], [5.785, 0.839, 18.044], [0.413, 0.051, 18.013], [5.019, 6.229, 18.051], [1.94, 4.683, 18.05], [6.557, 3.154, 18.031], [3.468, 1.617, 18.023], [1.176, 6.225, 19.847], [5.787, 4.684, 19.839], [2.714, 3.146, 19.845], [7.33, 1.605, 19.839], [4.249, 0.074, 19.843], [1.943, 0.84, 19.84], [6.563, 6.995, 19.843], [3.481, 5.455, 19.846], [0.402, 3.912, 19.847], [5.02, 2.377, 19.844], [2.717, 6.99, 21.652], [7.321, 5.454, 21.644], [4.256, 3.921, 21.661], [1.177, 2.378, 21.644], [5.792, 0.838, 21.656], [0.404, 0.072, 21.66], [5.022, 6.226, 21.647], [1.949, 4.678, 21.661], [6.55, 3.154, 21.654], [3.494, 1.604, 21.659], [1.172, 6.207, 23.429], [5.784, 4.717, 23.494], [2.712, 3.126, 23.455], [7.327, 1.638, 23.439], [4.273, 0.043, 23.483], [1.961, 0.828, 23.45], [6.551, 6.991, 23.473], [3.5, 5.454, 23.482], [0.387, 3.924, 23.46], [5.023, 2.387, 23.48]]}}, {"contact_face": "(110)", "contact_strains_percent": [3.5, -2.4], "area_angstrom2": 88.8, "formula": "Al25Ni88Si101", "electron_barrier_eV": 0.51, "hole_barrier_eV": 0.61, "interface_energy_J_per_m2": 0.4, "depth_of_the_deepest_atom_whose_bonding_differs_from_the_bulks_angstrom": 5.3, "k_mesh": [4, 4, 1], "largest_force_eV_per_angstrom": 0.06, "relaxation_settled": true, "thickest_mixed_layer_angstrom": 2.6, "contact_atoms": 113, "contact_atoms_over_3.6_angstrom_from_the_semiconductors": 66, "structure_from_the_learned_potential": {"lattice_angstrom": [[3.846, 7.693, 0.0], [-7.693, 7.693, 0.0], [-3.062, 2.89, 35.688]], "species": ["Ni", "Ni", "Ni", "Ni", "Ni", "Ni", "Ni", "Ni", "Ni", "Ni", "Al", "Al", "Al", "Ni", "Ni", "Al", "Al", "Ni", "Ni", "Ni", "Si", "Si", "Ni", "Ni", "Ni", "Ni", "Ni", "Ni", "Ni", "Ni", "Si", "Si", "Si", "Si", "Si", "Ni", "Si", "Ni", "Si", "Si", "Ni", "Si", "Si", "Si", "Si", "Si", "Si", "Si", "Si", "Si", "Si", "Si", "Si", "Si", "Si", "Si", "Si", "Si", "Si", "Si", "Si", "Si", "Si", "Si", "Si", "Si", "Si", "Si", "Si", "Si", "Si", "Si", "Si", "Si", "Si", "Si", "Si", "Si", "Si", "Si", "Si", "Si", "Si", "Si", "Si", "Si", "Si", "Si", "Si", "Si", "Si", "Si", "Si", "Si", "Si", "Si", "Si", "Si", "Si", "Si", "Si", "Si", "Si", "Si", "Si", "Si", "Si", "Si", "Si", "Si", "Si", "Si", "Si", "Si", "Si", "Si", "Si", "Si", "Si", "Si", "Si", "Si", "Si", "Ni", "Si", "Si", "Ni", "Si", "Si", "Si", "Si", "Si", "Si", "Si", "Ni", "Ni", "Ni", "Ni", "Ni", "Ni", "Ni", "Ni", "Ni", "Ni", "Al", "Al", "Ni", "Ni", "Ni", "Ni", "Ni", "Al", "Al", "Al", "Ni", "Ni", "Ni", "Ni", "Ni", "Ni", "Ni", "Ni", "Ni", "Ni", "Al", "Ni", "Al", "Ni", "Al", "Ni", "Al", "Ni", "Al", "Ni", "Ni", "Ni", "Ni", "Ni", "Ni", "Ni", "Ni", "Ni", "Ni", "Ni", "Al", "Ni", "Al", "Ni", "Al", "Ni", "Al", "Ni", "Al", "Ni", "Ni", "Ni", "Ni", "Ni", "Ni", "Ni", "Ni", "Ni", "Ni", "Ni", "Al", "Ni", "Al", "Ni", "Al", "Ni", "Al", "Ni", "Al", "Ni"], "cartesian_positions_angstrom": [[-1.027, 8.997, -14.979], [-2.212, 11.354, -14.962], [-3.399, 13.665, -14.919], [-3.017, 5.152, -14.946], [-1.884, 2.744, -14.932], [0.057, 6.618, -14.93], [-5.293, 9.797, -14.876], [3.179, 8.239, -14.87], [1.214, 4.405, -14.858], [-4.112, 7.485, -14.823], [-0.153, 10.884, -13.815], [-3.082, 9.435, -13.758], [-1.001, 4.588, -13.726], [-4.271, 11.763, -13.682], [1.012, 8.472, -13.704], [2.243, 6.389, -13.663], [-6.257, 7.896, -13.627], [-5.23, 5.578, -13.64], [-1.881, 7.197, -13.621], [0.227, 2.436, -13.517], [-3.241, 5.679, -12.786], [1.372, 4.149, -12.582], [-5.099, 9.853, -12.384], [-2.05, 2.613, -12.378], [-3.38, 13.609, -12.338], [0.022, 6.274, -12.327], [-2.118, 11.337, -12.276], [-0.838, 9.074, -12.141], [-4.187, 7.621, -12.034], [-0.458, 0.606, -11.915], [1.165, 8.102, -11.469], [-4.129, 11.716, -11.325], [-1.975, 7.127, -11.283], [-0.014, 11.296, -11.192], [-5.26, 5.716, -11.18], [-1.886, 4.81, -11.187], [-2.943, 9.428, -11.125], [2.1, 5.936, -11.077], [-6.093, 8.689, -10.789], [-0.614, 2.636, -10.638], [1.612, 3.349, -10.289], [0.156, 5.155, -10.236], [-3.669, 14.412, -10.232], [-0.212, 9.428, -9.838], [-1.784, 5.722, -8.99], [-1.948, 13.534, -8.854], [2.06, 5.88, -8.814], [1.891, 9.67, -8.772], [-2.514, 9.567, -8.78], [-5.082, 9.557, -8.714], [-5.74, 11.555, -7.571], [-1.938, 7.629, -7.556], [-2.029, 11.554, -7.556], [-1.982, 3.9, -7.465], [-5.662, 7.694, -7.418], [1.966, 7.758, -7.439], [3.897, 7.696, -6.11], [-0.001, 3.85, -6.166], [-0.007, 7.706, -6.144], [-0.074, 11.546, -6.151], [-3.777, 7.654, -6.073], [-3.876, 11.556, -6.111], [0.0, 1.923, -4.76], [0.0, 5.77, -4.76], [0.0, 9.616, -4.76], [-3.846, 5.77, -4.76], [-3.846, 9.616, -4.76], [-3.846, 13.462, -4.76], [-1.923, 13.462, -3.4], [-5.77, 9.616, -3.4], [1.923, 5.77, -3.4], [1.923, 9.616, -3.4], [-1.923, 5.77, -3.4], [-1.923, 9.616, -3.4], [-5.77, 7.693, -2.04], [-5.77, 11.539, -2.04], [1.923, 7.693, -2.04], [-1.923, 3.846, -2.04], [-1.923, 7.693, -2.04], [-1.923, 11.539, -2.04], [0.0, 11.539, -0.68], [-3.846, 7.693, -0.68], [-3.846, 11.539, -0.68], [3.846, 7.693, -0.68], [0.0, 3.846, -0.68], [0.0, 7.693, -0.68], [-3.846, 5.77, 0.68], [-3.846, 9.616, 0.68], [-3.846, 13.462, 0.68], [0.0, 1.923, 0.68], [0.0, 5.77, 0.68], [0.0, 9.616, 0.68], [1.923, 9.616, 2.04], [-1.923, 5.77, 2.04], [-1.923, 9.616, 2.04], [-1.923, 13.462, 2.04], [-5.77, 9.616, 2.04], [1.923, 5.77, 2.04], [-1.923, 3.846, 3.4], [-1.923, 7.693, 3.4], [-1.923, 11.539, 3.4], [-5.77, 7.693, 3.4], [-5.77, 11.539, 3.4], [1.923, 7.693, 3.4], [3.846, 7.693, 4.76], [0.0, 3.846, 4.76], [0.0, 7.693, 4.76], [0.0, 11.539, 4.76], [-3.846, 7.693, 4.76], [-3.846, 11.539, 4.76], [0.114, 1.921, 6.121], [-0.167, 5.759, 6.117], [0.05, 9.669, 6.11], [-4.015, 5.73, 6.118], [-3.729, 9.637, 6.102], [-3.858, 13.418, 6.22], [1.778, 5.575, 7.376], [-1.825, 10.106, 7.444], [-1.835, 2.046, 7.381], [-2.141, 5.889, 7.446], [-5.603, 9.37, 7.411], [-1.932, 12.853, 7.686], [1.911, 7.667, 8.437], [-3.892, 13.785, 8.652], [-2.542, 7.846, 8.687], [-4.93, 7.586, 8.813], [-0.909, 9.192, 9.376], [-1.714, 3.151, 9.459], [1.461, 4.585, 9.482], [-5.26, 10.076, 9.64], [-2.866, 5.402, 9.707], [-2.007, 11.155, 9.714], [0.118, 7.122, 9.888], [-0.162, 0.397, 9.919], [-5.309, 5.627, 9.921], [-4.105, 11.884, 10.518], [0.3, 2.629, 10.557], [-3.262, 9.375, 10.528], [-0.566, 4.999, 10.562], [1.439, 8.88, 10.624], [-3.695, 3.473, 10.626], [2.28, 6.409, 10.717], [-1.885, 7.21, 10.793], [-5.854, 8.144, 10.783], [-0.851, 9.206, 11.933], [-3.162, 13.84, 11.894], [-2.03, 11.522, 11.922], [-2.81, 5.322, 12.002], [-5.116, 10.044, 12.026], [0.293, 6.893, 12.095], [-0.453, 0.723, 12.083], [-3.933, 7.572, 12.082], [-1.639, 3.063, 12.111], [1.432, 4.544, 12.112], [-4.94, 5.699, 13.212], [-2.974, 9.579, 13.191], [-4.096, 11.929, 13.214], [0.062, 11.109, 13.236], [1.254, 8.81, 13.262], [0.472, 2.65, 13.281], [-0.683, 4.979, 13.269], [2.417, 6.506, 13.267], [-1.821, 7.27, 13.283], [-6.037, 8.045, 13.272], [-0.484, 0.735, 14.558], [-3.167, 13.824, 14.48], [-2.807, 5.343, 14.515], [-1.647, 3.046, 14.538], [-5.078, 9.987, 14.501], [-3.942, 7.647, 14.515], [0.296, 6.892, 14.563], [1.446, 4.586, 14.529], [-2.03, 11.481, 14.498], [-0.87, 9.189, 14.49], [1.24, 8.821, 15.775], [2.411, 6.507, 15.767], [-4.911, 5.723, 15.741], [0.089, 11.112, 15.767], [0.483, 2.668, 15.777], [-6.052, 8.055, 15.756], [-1.83, 7.269, 15.776], [-0.68, 4.965, 15.776], [-4.128, 11.899, 15.742], [-2.983, 9.568, 15.742], [-1.63, 3.045, 17.038], [-0.479, 0.747, 17.024], [-3.949, 7.642, 17.005], [-2.792, 5.343, 17.023], [1.438, 4.591, 17.018], [-5.094, 9.974, 17.0], [-0.873, 9.197, 17.023], [0.284, 6.895, 17.031], [-3.167, 13.819, 16.981], [-2.022, 11.488, 16.998], [0.114, 11.118, 18.291], [1.252, 8.825, 18.279], [-6.052, 8.051, 18.244], [-4.904, 5.711, 18.245], [-0.678, 4.972, 18.287], [0.49, 2.672, 18.291], [-3.002, 9.552, 18.256], [-1.842, 7.267, 18.283], [2.408, 6.518, 18.254], [-4.136, 11.894, 18.236], [-2.784, 5.355, 19.565], [-1.608, 3.066, 19.558], [-5.101, 9.971, 19.505], [-3.97, 7.615, 19.51], [0.276, 6.904, 19.509], [1.446, 4.596, 19.51], [-2.015, 11.448, 19.468], [-0.879, 9.19, 19.531], [-0.481, 0.776, 19.513], [-3.164, 13.818, 19.449]]}, "structure_relaxed_in_r2scan": {"lattice_angstrom": [[3.846, 7.693, 0.0], [-7.693, 7.693, 0.0], [-3.056, 2.9, 35.687]], "species": ["Ni", "Ni", "Ni", "Ni", "Ni", "Ni", "Ni", "Ni", "Ni", "Ni", "Al", "Al", "Al", "Ni", "Ni", "Al", "Al", "Ni", "Ni", "Ni", "Si", "Si", "Ni", "Ni", "Ni", "Ni", "Ni", "Ni", "Ni", "Ni", "Si", "Si", "Si", "Si", "Si", "Ni", "Si", "Ni", "Si", "Si", "Ni", "Si", "Si", "Si", "Si", "Si", "Si", "Si", "Si", "Si", "Si", "Si", "Si", "Si", "Si", "Si", "Si", "Si", "Si", "Si", "Si", "Si", "Si", "Si", "Si", "Si", "Si", "Si", "Si", "Si", "Si", "Si", "Si", "Si", "Si", "Si", "Si", "Si", "Si", "Si", "Si", "Si", "Si", "Si", "Si", "Si", "Si", "Si", "Si", "Si", "Si", "Si", "Si", "Si", "Si", "Si", "Si", "Si", "Si", "Si", "Si", "Si", "Si", "Si", "Si", "Si", "Si", "Si", "Si", "Si", "Si", "Si", "Si", "Si", "Si", "Si", "Si", "Si", "Si", "Si", "Si", "Si", "Si", "Ni", "Si", "Si", "Ni", "Si", "Si", "Si", "Si", "Si", "Si", "Si", "Ni", "Ni", "Ni", "Ni", "Ni", "Ni", "Ni", "Ni", "Ni", "Ni", "Al", "Al", "Ni", "Ni", "Ni", "Ni", "Ni", "Al", "Al", "Al", "Ni", "Ni", "Ni", "Ni", "Ni", "Ni", "Ni", "Ni", "Ni", "Ni", "Al", "Ni", "Al", "Ni", "Al", "Ni", "Al", "Ni", "Al", "Ni", "Ni", "Ni", "Ni", "Ni", "Ni", "Ni", "Ni", "Ni", "Ni", "Ni", "Al", "Ni", "Al", "Ni", "Al", "Ni", "Al", "Ni", "Al", "Ni", "Ni", "Ni", "Ni", "Ni", "Ni", "Ni", "Ni", "Ni", "Ni", "Ni", "Al", "Ni", "Al", "Ni", "Al", "Ni", "Al", "Ni", "Al", "Ni"], "cartesian_positions_angstrom": [[-1.022, 8.992, -14.961], [-2.214, 11.345, -14.949], [-3.399, 13.64, -14.93], [-3.026, 5.134, -14.947], [-1.891, 2.735, -14.922], [0.056, 6.615, -14.932], [-5.311, 9.785, -14.887], [3.188, 8.242, -14.868], [1.202, 4.4, -14.854], [-4.115, 7.475, -14.814], [-0.141, 10.879, -13.797], [-3.096, 9.431, -13.747], [-1.018, 4.586, -13.72], [-4.283, 11.735, -13.69], [1.022, 8.47, -13.717], [2.26, 6.385, -13.667], [-6.263, 7.87, -13.644], [-5.234, 5.552, -13.637], [-1.89, 7.196, -13.616], [0.213, 2.442, -13.493], [-3.254, 5.694, -12.792], [1.358, 4.163, -12.581], [-5.161, 9.843, -12.409], [-2.059, 2.591, -12.323], [-3.376, 13.56, -12.339], [0.018, 6.298, -12.343], [-2.096, 11.308, -12.269], [-0.803, 9.053, -12.122], [-4.209, 7.64, -12.056], [-0.439, 0.59, -11.961], [1.198, 8.077, -11.509], [-4.136, 11.661, -11.361], [-2.003, 7.154, -11.292], [-0.016, 11.351, -11.168], [-5.257, 5.747, -11.16], [-1.888, 4.848, -11.174], [-2.928, 9.411, -11.138], [2.115, 5.926, -11.063], [-6.06, 8.682, -10.745], [-0.555, 2.654, -10.639], [1.639, 3.379, -10.234], [0.152, 5.149, -10.246], [-3.637, 14.431, -10.254], [-0.192, 9.455, -9.85], [-1.781, 5.727, -8.973], [-1.948, 13.541, -8.831], [2.04, 5.844, -8.804], [1.936, 9.678, -8.794], [-2.576, 9.569, -8.77], [-5.085, 9.566, -8.667], [-5.748, 11.558, -7.531], [-1.937, 7.65, -7.554], [-2.042, 11.541, -7.547], [-1.981, 3.895, -7.466], [-5.674, 7.698, -7.391], [1.967, 7.758, -7.455], [3.884, 7.691, -6.105], [-0.01, 3.852, -6.154], [-0.007, 7.712, -6.152], [-0.076, 11.546, -6.154], [-3.777, 7.653, -6.068], [-3.878, 11.56, -6.098], [0.0, 1.923, -4.76], [0.0, 5.77, -4.76], [0.0, 9.616, -4.76], [-3.846, 5.77, -4.76], [-3.846, 9.616, -4.76], [-3.846, 13.462, -4.76], [-1.923, 13.462, -3.4], [-5.77, 9.616, -3.4], [1.923, 5.77, -3.4], [1.923, 9.616, -3.4], [-1.923, 5.77, -3.4], [-1.923, 9.616, -3.4], [-5.77, 7.693, -2.04], [-5.77, 11.539, -2.04], [1.923, 7.693, -2.04], [-1.923, 3.846, -2.04], [-1.923, 7.693, -2.04], [-1.923, 11.539, -2.04], [0.0, 11.539, -0.68], [-3.846, 7.693, -0.68], [-3.846, 11.539, -0.68], [3.846, 7.693, -0.68], [0.0, 3.846, -0.68], [0.0, 7.693, -0.68], [-3.846, 5.77, 0.68], [-3.846, 9.616, 0.68], [-3.846, 13.462, 0.68], [0.0, 1.923, 0.68], [0.0, 5.77, 0.68], [0.0, 9.616, 0.68], [1.923, 9.616, 2.04], [-1.923, 5.77, 2.04], [-1.923, 9.616, 2.04], [-1.923, 13.462, 2.04], [-5.77, 9.616, 2.04], [1.923, 5.77, 2.04], [-1.923, 3.846, 3.4], [-1.923, 7.693, 3.4], [-1.923, 11.539, 3.4], [-5.77, 7.693, 3.4], [-5.77, 11.539, 3.4], [1.923, 7.693, 3.4], [3.846, 7.693, 4.76], [0.0, 3.846, 4.76], [0.0, 7.693, 4.76], [0.0, 11.539, 4.76], [-3.846, 7.693, 4.76], [-3.846, 11.539, 4.76], [0.124, 1.927, 6.107], [-0.184, 5.758, 6.104], [0.076, 9.672, 6.106], [-4.05, 5.731, 6.106], [-3.712, 9.634, 6.102], [-3.887, 13.42, 6.22], [1.734, 5.588, 7.381], [-1.802, 10.135, 7.438], [-1.806, 2.061, 7.384], [-2.164, 5.874, 7.412], [-5.602, 9.39, 7.399], [-1.96, 12.819, 7.684], [1.911, 7.691, 8.447], [-3.983, 13.749, 8.64], [-2.585, 7.799, 8.702], [-4.958, 7.605, 8.821], [-0.969, 9.157, 9.362], [-1.693, 3.175, 9.464], [1.478, 4.575, 9.483], [-5.249, 10.086, 9.641], [-2.835, 5.38, 9.691], [-1.989, 11.142, 9.732], [0.133, 7.137, 9.919], [-0.137, 0.363, 9.922], [-5.298, 5.616, 9.903], [-4.08, 11.885, 10.533], [0.308, 2.619, 10.587], [-3.25, 9.393, 10.549], [-0.542, 5.008, 10.595], [1.475, 8.878, 10.608], [-3.69, 3.454, 10.635], [2.284, 6.403, 10.725], [-1.876, 7.207, 10.801], [-5.855, 8.163, 10.798], [-0.839, 9.209, 11.927], [-3.147, 13.835, 11.904], [-2.026, 11.518, 11.943], [-2.799, 5.318, 11.998], [-5.104, 10.051, 12.035], [0.308, 6.911, 12.114], [-0.438, 0.703, 12.088], [-3.928, 7.562, 12.08], [-1.634, 3.065, 12.115], [1.447, 4.543, 12.118], [-4.93, 5.688, 13.211], [-2.977, 9.574, 13.188], [-4.084, 11.931, 13.222], [0.076, 11.111, 13.241], [1.272, 8.81, 13.255], [0.478, 2.648, 13.277], [-0.672, 4.982, 13.271], [2.422, 6.511, 13.272], [-1.816, 7.268, 13.285], [-6.02, 8.052, 13.274], [-0.468, 0.738, 14.557], [-3.156, 13.831, 14.483], [-2.798, 5.341, 14.508], [-1.636, 3.044, 14.545], [-5.073, 9.992, 14.502], [-3.934, 7.643, 14.517], [0.296, 6.891, 14.567], [1.455, 4.592, 14.536], [-2.02, 11.472, 14.499], [-0.864, 9.186, 14.486], [1.245, 8.825, 15.768], [2.417, 6.508, 15.77], [-4.907, 5.725, 15.737], [0.098, 11.11, 15.771], [0.488, 2.674, 15.778], [-6.04, 8.057, 15.759], [-1.83, 7.269, 15.782], [-0.674, 4.962, 15.776], [-4.119, 11.908, 15.748], [-2.976, 9.56, 15.736], [-1.625, 3.044, 17.04], [-0.474, 0.75, 17.022], [-3.947, 7.639, 17.008], [-2.789, 5.341, 17.026], [1.445, 4.594, 17.022], [-5.086, 9.98, 17.002], [-0.868, 9.197, 17.022], [0.29, 6.898, 17.029], [-3.158, 13.826, 16.982], [-2.018, 11.486, 16.997], [0.122, 11.11, 18.295], [1.25, 8.832, 18.269], [-6.05, 8.05, 18.247], [-4.902, 5.711, 18.246], [-0.674, 4.969, 18.28], [0.497, 2.68, 18.29], [-2.998, 9.546, 18.249], [-1.84, 7.274, 18.287], [2.415, 6.519, 18.258], [-4.131, 11.905, 18.247], [-2.786, 5.361, 19.566], [-1.603, 3.061, 19.552], [-5.094, 9.971, 19.507], [-3.968, 7.619, 19.511], [0.278, 6.904, 19.506], [1.451, 4.597, 19.516], [-2.007, 11.445, 19.463], [-0.875, 9.19, 19.536], [-0.478, 0.782, 19.51], [-3.16, 13.82, 19.453]]}}], "notes_on_the_results": {"notes": ["in all of its cells the two crystals have mixed, so the interface isn't abrupt: the barrier there is that of the mixed layer found, and not of the contact's own crystal and face, and the interface energy includes the heat of that reaction, as far as this thin cell and short search let it go", "the search could add or remove atoms at the chemical potentials given, as if from a reservoir, and the interface energy includes what that gained; had the two crystals been their only source, with pure elements left over, the same cells would give 0.62 J/m², or less if those elements reacted in turn", "the learned potential has no spin; in r²SCAN the moments were started parallel, and some may have turned over; no other start was tried, though another order may lie lower, and the real crystal may be antiferromagnetic or nonmagnetic"]}, "run_times": ["structure search with the learned potential PET-MAD, 2 runs (162 to 214 atoms): 659 to 897 s each on 16 vCPUs (AMD EPYC).", "r²SCAN relaxation in our DFT code, 2 runs (162 to 214 atoms): 245 to 388 s each on 16 vCPUs (AMD EPYC).", "r²SCAN single point in our DFT code (162 atoms): 15,297 s on 16 vCPUs (Intel Xeon).", "r²SCAN single point in our DFT code (214 atoms): 594 s on 60 vCPUs (Intel Xeon).", "r²SCAN relaxation of the bulk contact, strained and unstrained, in our DFT code, 2 runs (4 atoms): 37 to 45 s each on 4 vCPUs (AMD EPYC)."]}